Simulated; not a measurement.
{"formula": "CsUTe2F", "space_group": "P2_1/m", "property": "magnetic ground state among collinear orders", "method": {"name": "r²SCAN+rVV10", "program": "dft", "known_error": "On compounds of Ce, Yb and the actinides in our tests, it told rightly whether a magnet has a net moment or is an antiferromagnet in 29 of 41, and gave moments to 30 of 43 that have no magnetic order. Its competing phases and elements may have used any of our builds. Put on one zero, their energies agreed within 0.13 meV per atom in nine of ten, but about one magnetic run in fifty ended in another state."}, "notes": ["The moments are spins alone, and a site's is that within a sphere whose radius is about 0.4 of its atom's shortest bond.", "A label such as Te1 counts that element's sites, in the structure's order.", "The values with spin–orbit coupling rest on a further run, with no atom moved and the spins started along c. All the others leave it out. A small change in an actinide's spin doesn't show that the coupling matters little.", "The polarisation is averaged over about 0.1 eV.", "A partly filled 5f shell has several states in r²SCAN, and a calculation can end in one that is up to 0.1 eV per atom above the lowest, with another gap and another ranking of the magnetic orders. In our tests, r²SCAN's volumes for metals with moments on uranium ran from 4% too small to 7% too large.", "The moments on uranium are the spins alone, without the orbital moment, which opposes the spin and is usually as large or larger. The real moments on uranium, and their order, may be quite different, and in many such metals they vanish.", "r²SCAN+rVV10 can give a metal moments that are too large, or that the real one lacks, and can choose the wrong order."], "caution": "Some of these results are doubtful; see the notes after them.", "values": {"magnetic_order": "ferromagnetic", "kind_of_order_is_decided_in_this_method": false, "net_moment_μB_per_formula_unit": 2.0, "magnetisation_T": 0.13, "site_moments_μB": {"U": [1.72, 1.63], "Te1": -0.08, "Te2": -0.1}, "spin_polarisation_at_fermi_level_percent": 100, "whole_band_gap_of_the_insulating_spin_eV": 2.28, "with_spin_orbit": {"sizes_of_spin_moments_μB": {"U": 1.54}, "net_spin_moment_μB_per_formula_unit": 1.89}, "without_it_on_the_same_k_points": {"sizes_of_spin_moments_μB": {"U": 1.67}, "net_spin_moment_μB_per_formula_unit": 2.0}, "list_of_orders": [{"order": "parallel spins", "energy_meV_per_magnetic_atom": 0}, {"order": "spins opposed in none of the U–U pairs at 4.53 Å, none at 7.38 Å and all at 7.55 Å", "energy_meV_per_magnetic_atom": 0.0}, {"order": "spins opposed in half of the U–U pairs at 4.53 Å, all at 7.38 Å and none at 7.55 Å", "energy_meV_per_magnetic_atom": 0.7}, {"order": "spins opposed in 3/4 of the U–U pairs at 4.53 Å, half at 7.38 Å and half at 7.55 Å", "energy_meV_per_magnetic_atom": 1.5}]}, "structure": {"cell": {"a": 8.209, "b": 4.539, "c": 10.232, "beta": 106.76}, "sites": [["Cs", "2e", 0.1844, 0.25, 0.3129], ["U", "2e", 0.3145, 0.25, 0.8295], ["Te", "2e", 0.6731, 0.25, 0.3645], ["Te", "2e", 0.7062, 0.25, 0.9657], ["F", "2e", 0.0482, 0.25, 0.7646]], "relaxed_in": "r²SCAN+rVV10", "starting_structure": "a calculated one from the Alexandria database"}, "ground_state": {"method": "r²SCAN+rVV10", "program": "dft", "energy_above_hull_meV_per_atom": 7}, "notes_on_the_results": {"notes": ["By their coarse meshes of k-points, the list's energies can be several meV off.", "The magnetic order is undecided, since the lowest states are too close to rank with confidence. One of them has opposed spins and no net moment, and the values are for another.", "This is the lowest state found from 11 collinear starts. The list's distances and energies, per U, are from rougher runs with fewer k-points, on the structure relaxed from parallel spins. The list leaves out further states, from +1.8 up.", "In its magnetic order, a distortion shifts atoms by up to 0.01 Å, which is averaged out in the structure that is given.", "It is a half-metal, with its gap in the minority spin. DFT can miss strong correlation in the 5f bands of uranium, so the real states at the Fermi level may be quite different."]}}